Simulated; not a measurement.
{"material": "amorphous In₄₁Sn₃₂Zn₂₇ oxide", "nominal_atomic_percent": {"In": 16.24, "O": 60.4, "Sn": 12.67, "Zn": 10.69}, "how_its_cells_were_made": "The learned potential PET-MAD-S 1.6 cooled 6 melts of about 98 atoms (starting temperature 3500 to 3800 K) at 77 to 85 K/ps, with its pressure corrected to DFT's, to 45% of their starting temperature, and then to 300 K in a few ps. VASP, in r²SCAN+rVV10 without spin, then relaxed each glass's atoms and volume at 0 K. Springs kept the hot anions from pairing. So fast a quench leaves more disorder than a real glass has, and the composition may really crystallise or unmix.", "cell": "Number 6 of 6. One cell's values scatter about the glass's.", "atoms_in_the_cell": {"In": 16, "O": 58, "Sn": 12, "Zn": 10}, "structure": {"method": "A learned potential's quench, last relaxed in r²SCAN+rVV10 by our DFT code.", "cubic_cell_side_angstrom": 10.665, "positions_angstrom": {"In": [[5.15, 4.77, 1.38], [3.48, 3.84, 4.3], [6.47, 1.2, 5.11], [5.31, 1.37, 1.28], [5.92, 3.42, 7.13], [9.54, 0.18, 6.09], [8.04, 6.37, 1.85], [0.7, 4.91, 6.69], [2.3, 9.61, 6.74], [8.55, 4.13, 4.55], [0.72, 1.9, 8.7], [5.31, 8.75, 3.16], [3.79, 6.48, 6.54], [4.31, 0.44, 8.88], [7.97, 0.82, 8.92], [6.17, 6.58, 9.05]], "O": [[8.44, 0.83, 4.56], [2.21, 2.22, 4.89], [3.55, 4.11, 0.21], [6.31, 9.75, 4.76], [6.91, 4.53, 3.18], [8.66, 2.13, 10.36], [4.35, 9.86, 7.15], [3.38, 0.99, 0.23], [6.74, 0.49, 7.26], [0.84, 2.96, 10.6], [9.59, 7.48, 0.85], [6.06, 0.5, 10.12], [6.11, 8.64, 8.96], [8.54, 6.85, 8.88], [6.33, 6.24, 0.49], [0.26, 0.42, 4.45], [2.52, 9.68, 4.63], [6.76, 1.21, 2.79], [6.92, 4.6, 8.53], [4.48, 7.43, 4.71], [8.74, 9.56, 9.48], [7.74, 5.75, 5.66], [9.43, 8.83, 3.82], [2.32, 0.73, 7.88], [4.34, 5.42, 3.16], [1.55, 4.01, 2.84], [1.45, 5.9, 10.36], [3.13, 9.08, 9.9], [1.14, 9.32, 1.66], [2.27, 7.6, 7.41], [10.41, 3.58, 5.26], [4.58, 1.95, 5.35], [4.45, 2.57, 8.26], [9.53, 2.69, 2.6], [6.35, 3.19, 0.76], [9.4, 5.79, 3.44], [9.34, 10.6, 1.57], [7.4, 2.95, 5.85], [1.89, 3.48, 7.78], [4.94, 4.73, 5.79], [10.11, 6.69, 6.49], [0.22, 9.46, 6.83], [6.88, 9.26, 1.76], [8.27, 8.95, 6.56], [0.37, 8.06, 9.36], [2.35, 5.29, 5.5], [3.97, 6.01, 8.77], [5.83, 7.12, 6.88], [1.26, 7.31, 3.66], [9.62, 1.44, 7.72], [1.26, 1.44, 2.14], [4.01, 2.7, 2.49], [0.38, 0.36, 10.24], [10.1, 4.71, 8.41], [4.21, 10.58, 2.57], [3.8, 8.05, 1.83], [6.94, 7.29, 3.42], [8.95, 4.89, 0.56]], "Sn": [[10.21, 1.69, 0.91], [10.12, 5.98, 10.05], [0.51, 2.35, 3.85], [3.01, 9.78, 1.11], [8.06, 10.21, 3.08], [10.22, 9.28, 0.22], [2.41, 2.87, 1.23], [6.0, 5.95, 4.56], [0.76, 9.25, 3.69], [6.23, 9.13, 6.9], [2.43, 7.3, 9.38], [9.65, 8.21, 7.82]], "Zn": [[3.42, 0.76, 4.18], [3.09, 6.96, 3.34], [9.0, 7.21, 4.88], [8.49, 5.4, 7.45], [6.87, 9.31, 10.53], [7.72, 3.83, 10.15], [3.28, 4.11, 9.0], [7.61, 2.89, 2.22], [3.05, 2.18, 6.74], [0.57, 5.61, 3.15]]}}, "density": {"method": "The volume that VASP's r²SCAN+rVV10 gave after the learned potential's quench.", "known_error": "It was 4% from the measured density (root mean square) in 45 oxide glasses and dense films.", "g_per_cm3": 6.63}, "thermal_conductivity": {"method": "Calculated by the harmonic theory of Allen and Feldman, in r²SCAN+rVV10 without spin, by our plane-wave PAW DFT code. That relaxed the cell's atoms again at its volume, to 0.003 eV/Å, and found its force constants by perturbation theory, at 500 eV and Γ. They were interpolated to 4×4×4 wavevectors, with the long-ranged forces of the Born charges. A mode's diffusivity sums its couplings to the others by the heat flux, and we gave that sum's delta function a Gaussian's standard deviation of 1.1 meV, which is four spacings of the lower half of the modes. The modes have Bose–Einstein statistics, and the structure is frozen at every temperature. Anharmonicity, the long free paths of sound waves, any electrons' heat and a film's interfaces are left out.", "known_error": "It usually reads low, and it failed its check on films. For about 55 bulk oxide glasses at room temperature, it gave a median 0.8 of the measured value, and 0.65 to 1.1 for eight in ten. About a quarter of those were measured as diffusivities, which we multiplied by our own heat capacities. For 19 oxide and nitride films the median was 0.8 too, but that range was 0.5 to 1.6, and it predicted the changes between one laboratory's films no better than assuming none. In–Zn and In–Ga–Zn oxides read 0.45 to 0.75, and no oxide of Hf or Zr could be checked. Other temperatures are nearly unchecked, and the cold values can be much lower still, as Si₃N₄'s was at 100 K.", "at_300_k_w_per_m_k": 0.8, "along_x_y_and_z_at_300_k_w_per_m_k": [0.876, 0.758, 0.766], "by_temperature_w_per_m_k": {"100 K": 0.445, "150 K": 0.584, "200 K": 0.683, "250 K": 0.752, "300 K": 0.8, "400 K": 0.858, "500 K": 0.89, "600 K": 0.909}}, "dielectric_response": {"method": "Perturbation theory in r²SCAN+rVV10 by our DFT code, on a shifted 2×2×2 mesh, with the ions' part from the harmonic modes at Γ. One soft mode can dominate that part in a cell.", "known_error": "These weren't themselves checked against measurements. In 356 oxide cells both constants were a median 2% above those of a method in VASP, whose static constant erred by about 25% against measured oxides. That one was 1.6 to 1.8 times too high for five of nine films with much La or Zr, and only 0.4 to 0.6 of the four highest measured constants, those of Nb₂O₅, SrTa₂O₆, LaLuO₃ and a bismuth borate.", "electronic_dielectric_constant": 4.43, "static_dielectric_constant": 16.3, "mean_born_charges_e": {"In": 3.3, "O": -2.11, "Sn": 3.99, "Zn": 2.17}}, "run_times": ["r²SCAN+rVV10 relaxation, perturbation theory with a field and Allen–Feldman sums in our DFT code (96 atoms): 683 s on 16 vCPUs (AMD EPYC)."]}